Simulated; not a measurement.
{"formula": "BP", "space_group": "P6_3mc", "property": "point defect", "of": {"defect": "interstitial Cu"}, "method": {"name": "r²SCAN supercell at one k-point, searched from several starting structures in PBEsol, corrected for its size, and set against HSE06's band edges", "program": "VASP 6.6.1, with our DFT code for the band edges and the permittivity, and pydefect 0.10.1 for the correction", "known_error": "This sort of defect wasn't checked systematically, but donors' levels deeper than 0.1 eV were 0.4 eV from measured ones on average, and anion vacancies' 0.6 eV; formation energies were 0.5 eV off for Schottky and Frenkel pairs, nearly all in halides, and a like calculation of neutral oxygen vacancies was 0.8 eV off."}, "notes": ["Charges from +3 to −1 were calculated, in a supercell of 72 atoms whose images lie 9.6 Å apart. There, at one mean-value k-point, away from Γ, VASP relaxed 13 defect structures with PBEsol, and then, with r²SCAN, the best at each charge that the defect held. A relaxation stops, often at its first step in the second functional, once it is predicted to gain under 4 meV more in the first or 8 meV in the second, and that gain is counted. One that runs out of steps may have up to 50 meV left. The size correction (after Kumagai and Oba) uses a static permittivity of 8.6 to 9.1 by axis.", "Where Cu has a partly filled d or f shell, its levels are less sure, since r²SCAN misplaces such a shell.", "Only the nearest neighbours are listed, so longer bonds may be left out.", "The remaining notes are on the crystal's structure and ground state.", "A real form can lie above another if it is made at high pressure or temperature. DFT can also misrank two forms, as r²SCAN puts rutile above anatase, and hcp Co above bcc.", "The gap in r²SCAN is typically 20 to 30% too narrow, by our tests."], "structure": {"cell": {"a": 3.191, "c": 5.295}, "sites": [["B", "2b", "1/3", "2/3", 0], ["P", "2b", "1/3", "2/3", 0.3742]], "relaxed_in": "r²SCAN", "starting_structure": "a calculated one from the Materials Project"}, "values": {"host_band_gap_eV": 1.71, "stable_charges": [1, 0], "transition_levels": [{"charges": "+1/0", "above_valence_band_eV": 1.65, "below_conduction_band_eV": 0.06, "kind": "shallow donor"}], "formation_energy_with_fermi_level_at_valence_band_top_eV": {"+1": 3.57, "0": 5.22, "-1": 7.57}, "formation_energy_with_fermi_level_in_mid_gap_eV": 4.42, "growth_for_these_energies": {"favours_the_defect": "most", "chemical_potentials_from_elements_at_0_K_eV": {"Cu": 0.0}, "in_equilibrium_with": ["elemental Cu"]}}, "ground_state": {"method": "r²SCAN", "program": "our DFT code", "energy_above_hull_meV_per_atom": 14, "magnetic_order": "none"}, "notes_on_the_results": {"notes": ["Aligned by the mean electrostatic potential, HSE06's valence-band top lies 0.38 eV below r²SCAN's, and its conduction-band bottom 0.11 eV above r²SCAN's, whose gap is 1.22 eV with the supercell's settings. Unless it is said below, a deep level stays put while those edges move, so its depth changes by that edge's shift.", "The level (+1/0) is shallow: no deeper state of its electron was found by a search that began in PBEsol, and a hydrogen-like model with a calculated band mass of 0.34 free-electron masses binds it by roughly 0.06 eV. No negative state was found to be stable in the gap (though the crossing (+1/−1) lies only 0.29 eV inside the conduction band).", "At a charge of +1, it has 3 B at 2.06 Å and 6 P at 2.30 to 2.40 Å.", "At a charge of −1 it or the atoms near it can rearrange, but the best such structure that was found misses being stable by 0.65 eV where it comes nearest: it has 3 B at 2.02 to 2.05 Å and 6 P at 2.30 to 2.37 Å.", "The remaining notes are on the crystal's structure and ground state.", "The crystal lies 14 meV per atom above another structure of this formula, a measured one (COD 9008835) in space group F-43m."]}, "run_times": {"this_property": ["Our DFT code, r²SCAN single point (4 atoms, 245 k-points): 3 s on 4 vCPUs (Intel Xeon 6975P-C).", "Our DFT code, HSE06 single point with band energies (4 atoms, 405 k-points, bands at 1 k-point): 20 s on 16 vCPUs (Intel Xeon).", "Our DFT code, r²SCAN single point with band energies (4 atoms, 486 k-points, bands at 4 k-points): 3 s on 4 vCPUs (Intel Xeon 6975P-C).", "Our DFT code, r²SCAN DFPT Γ-point phonons, permittivity and Born charges with their ground state (4 atoms, 405 k-points, further k-points of its own for the field's response): 23 s on 4 vCPUs (Intel Xeon).", "pydefect, finite-size charge corrections, 13 runs: 2 to 3 s each on 4 vCPUs (AMD EPYC), summing to 33 s.", "Its runs, timed or not, include those on the perfect crystal, and any on an element, but not those behind its hull of competing phases."]}}